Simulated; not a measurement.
{"formula": "ScPdPtGa", "space_group": "F-43m", "property": "Bader charges", "method": {"name": "r²SCAN, with Bader's analysis of the density", "program": "our DFT code", "known_error": "In our tests on over 100 crystals, our DFT code's and VASP's mean charges of an element differed by 0.01 e in the median, and by about 0.3 e at most, in perchlorates, where our DFT code's match a calculation with all the electrons."}, "notes": ["A Bader charge is not an oxidation state: in a salt it's usually smaller, and in an alloy it also counts how the atoms share the space.", "Our own script averages the atoms' charges, and gives any maximum of the density on a bond between two like atoms of a non-metal or metalloid to those atoms.", "Electrons between the atoms, as in an electride, count as an atom's unless the density has a maximum there.", "The values leave out spin–orbit coupling."], "structure": {"cell": {"a": 6.345}, "sites": [["Sc", "4a", 0, 0, 0], ["Pd", "4c", 0.25, 0.25, 0.25], ["Pt", "4d", 0.75, 0.75, 0.75], ["Ga", "4b", 0.5, 0.5, 0.5]], "relaxed_in": "r²SCAN", "starting_structure": "a calculated one from the Alexandria database"}, "values": {"mean_charges_e": {"Sc": 1.66, "Pd": -0.71, "Pt": -1.38, "Ga": 0.42}, "mean_basin_volumes_Å3": {"Sc": 9.6, "Pd": 18.4, "Pt": 22.4, "Ga": 13.4}}, "ground_state": {"method": "r²SCAN", "program": "our DFT code", "energy_above_hull_meV_per_atom": 36, "magnetic_order": "none"}, "run_times": {"this_property": ["Our DFT code, r²SCAN single point with Bader charges (4 atoms, 15×15×15 k-mesh): 12 s on 4 vCPUs (AMD EPYC)."]}}